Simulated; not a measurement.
{"formula": "ScTa2S4", "space_group": "Imm2", "property": "orbital make-up of the electronic states", "method": {"name": "r²SCAN, with Löwdin's projections of the states", "program": "our DFT code", "known_error": "In our tests on 61 crystals, our DFT code and VASP agreed within 0.05 eV on a centre and 1 point on a share nine times in ten, but another choice of orbitals often changes a share by 10 to 60% of itself, and typically moves a centre by 0.1 eV, or by 0.3 for an early metal's d and 0.7 for a metal's p."}, "notes": ["Our DFT code projects the states on free atoms' orbitals, made orthogonal by Löwdin's method, and our own script averages over energy, so counts and shares are approximate.", "A shell's centre is the mean energy of the middle 80% of its filled states, over all its element's atoms, and its marks are the means around their 10% and 90% points. Its count includes its share of the bonds, so a formally empty shell has one too.", "Energies are from the valence-band top, and states are counted down to −17 eV. A shell may have gaps between its marks, so its centre is a mean and needn't be a level. Weight in a distant band can pull a mark far out, and the centre too.", "The shares of the highest filled and the lowest empty state are means over any states that are degenerate with them. Those within 0.3 eV can differ, since a flatter band nearby can outweigh that state.", "The rest of the states lies in shells that aren't named, such as most elements' outer s, or in no orbital, as between the atoms. Most metals' empty p shells aren't projected on, so their neighbours' counts and shares take in part of that weight.", "The d shell of Sc is wide enough to take in part of the neighbours' states, so its weight in the filled states can be too high.", "These states are calculated without spin–orbit coupling, which would split Ta 5d.", "The remaining notes are on the crystal's structure and ground state.", "r²SCAN can choose the wrong magnetic order, or give one to a crystal that really has none."], "values": {"filled_shells": {"Sc 3d": {"electrons_per_atom": 1.9, "centre_eV": -3.22, "lower_mark_eV": null, "upper_mark_eV": -0.2}, "Ta 5d": {"electrons_per_atom": 4.0, "centre_eV": null, "lower_mark_eV": null, "upper_mark_eV": -1.2}, "S 3p": {"electrons_per_atom": 4.5, "centre_eV": -5.19, "lower_mark_eV": -7.2, "upper_mark_eV": -3.3}}, "shares_within_0.3_eV_of_the_valence_band_top_percent": {"Sc 3d": 60, "Ta 5d": 20, "S 3p": 6, "the rest": 14}, "shares_within_0.3_eV_of_the_conduction_band_bottom_percent": {"Sc 3d": 38, "Ta 5d": 33, "S 3p": 11, "the rest": 18}, "shares_of_the_highest_filled_state_percent": {"Sc 3d": 65, "Ta 5d": 15, "S 3p": 5, "the rest": 15}, "shares_of_the_lowest_empty_state_percent": {"Ta 5d": 37, "Sc 3d": 29, "S 3p": 14, "the rest": 20}}, "structure": {"cell": {"a": 3.312, "b": 13.517, "c": 5.762}, "sites": [["Sc", "2a", 0, 0, 0], ["Ta", "4d", 0, 0.2497, 0.0184], ["S", "4d", 0, 0.1344, 0.6827], ["S", "4d", 0, 0.3691, 0.6874]], "relaxed_in": "r²SCAN", "starting_structure": "a calculated one, made by putting other elements into a structure from the Materials Project or the Crystallography Open Database and relaxing it with the learned potential PET-OMat"}, "ground_state": {"method": "r²SCAN", "program": "our DFT code", "energy_above_hull_meV_per_atom": null, "magnetic_order": "antiferromagnetic"}, "notes_on_the_results": {"notes": ["Part of Ta 5d lies far down, among the s bands, which pull its lower mark down to −10.4 eV, and can pull its centre too, which comes out at −4.05 eV, so neither is given as a value.", "Part of Sc 3d lies far down, among the s bands, which pull its lower mark down to −9.7 eV, so that isn't given as a value.", "The remaining notes are on the crystal's structure and ground state.", "The spin density's absolute value adds up to 0.58 μB per formula unit, and the moments within atomic spheres, without their signs, to 0.06. Before it's relaxed, this state lies 6.3 meV per atom below the one without spin. DFT often gives a crystal a spread spin that the real one lacks, so that spin, and any gap that it opens, may not be real.", "The energy above the hull has no value, since the competing phases weren't searched for spins that no one atom holds, which could lower them too. The crystal's state without spin lies at least 101 meV per atom above the hull, by our list of measured and predicted phases in the same method, and perhaps much more."]}, "run_times": {"this_property": ["Our DFT code, r²SCAN single point with density of states, 2 runs (14 atoms, 180 k-points, 1,210-point k-mesh for the density of states, spin-polarised): 2.4 to 6.6 min each on 16 vCPUs (Intel Xeon)."]}}